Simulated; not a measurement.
{"formula": "RuC3O3Br2", "space_group": "C2/m", "property": "spin–orbit splittings at the band edges", "method": {"name": "r²SCAN with spin–orbit coupling", "program": "dft", "known_error": "In our tests on 11 semiconductors with no atom heavier than tellurium, r²SCAN's split-off energies were typically 5% under the measured ones (in Carrier and Wei, arXiv:cond-mat/0403409), while its gaps are usually too narrow, and its spin splittings have had only one test against measurement (Sakano et al., arXiv:1205.3005)."}, "notes": ["The bands, and so the gap, were made self-consistent with spin–orbit coupling, with no atom moved.", "The crystal has an inversion, which with time reversal keeps every level twofold, so no band's spins are split.", "Coordinates of k are in the reciprocal axes of the conventional cell.", "The remaining notes are on the crystal's structure and ground state.", "In a crystal of molecules, the gap in r²SCAN+rVV10 was typically 35 to 45% narrower than by G₀W₀ in our tests."], "values": {"r²SCAN_gap_without_the_coupling_eV": 2.58, "r²SCAN_gap_with_the_coupling_eV": 2.51, "valence_top_at": "Γ", "conduction_bottom_at": "near k = (0, 0.28, 0.5)", "valence_spin_splitting_meV": 0, "valence_spin_splitting_coefficient_α_eV_Å": 0, "conduction_spin_splitting_meV": 0, "conduction_spin_splitting_coefficient_α_eV_Å": 0}, "structure": {"cell": {"a": 10.514, "b": 7.354, "c": 9.212, "beta": 107.31}, "sites": [["Ru", "4i", 0.0645, 0, 0.2154], ["C", "4i", 0.2438, 0, 0.209], ["C", "8j", 0.0963, 0.1873, 0.3606], ["O", "4i", 0.353, 0, 0.2139], ["O", "8j", 0.112, 0.3045, 0.4445], ["Br", "4g", 0, 0.2401, 0], ["Br", "4i", 0.1758, 0, 0.7708]], "relaxed_in": "r²SCAN+rVV10", "starting_structure": "a calculated one from the Materials Project"}, "ground_state": {"method": "r²SCAN+rVV10", "program": "dft", "energy_above_hull_meV_per_atom": 48, "magnetic_order": "none"}, "notes_on_the_results": {"notes": ["Without the coupling, neither edge is a threefold level that lies clear of the other bands, so no split-off energy is given."]}, "run_times": {"this_property": ["r²SCAN single point (18 atoms, 30 k-points): 8 s on 4 vCPUs (AMD EPYC).", "r²SCAN single point (18 atoms, 128 k-points): 8 s on 16 vCPUs (AMD EPYC).", "r²SCAN single point with band energies, 2 runs (18 atoms, 30 k-points): 8 s (bands at 48 k-points) and 9 s (bands at 77 k-points) on 16 vCPUs (AMD EPYC).", "r²SCAN single point with band energies (18 atoms, 30 k-points, bands at 15 k-points): 10 s on 4 vCPUs (AMD EPYC).", "r²SCAN+SOC single point with band energies (18 atoms, 30 k-points, with a search for the band edges over many further k-points): 15 s on 16 vCPUs (AMD EPYC).", "Together these used 12 vCPU-minutes."]}}